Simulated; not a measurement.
{"material": "amorphous SiO₂/largely crystalline HfO₂ with an oxide layer of 50% La and 50% Tm", "family": "dipole layers between amorphous silica and largely crystalline hafnia", "design": {"dopant": "La", "codopant": "Tm", "share": 50}, "added_cations_1e14_per_cm2": {"La": 3.63, "Tm": 3.63}, "method": "Learned potentials made this structure. NEP89 quenched the two films, and PET-MAD relaxed them, and then, with every mass set to 25 u, melted the middle of the stack at 5000 K, held it at 3200 K for 4.5 ps, cooled it to 1400 K in 9 ps and then to 100 K, and relaxed it. r²SCAN in our DFT code at 500 eV (PAW, Γ point, dipole correction) then relaxed it for up to 12 steps, towards 0.12 eV/Å. Atoms tagged 0 stayed where the potentials put them, and those tagged 2 moved as one body. The undoped stacks' and crystalline oxides' values were calculated beforehand in our DFT code, with the same PAW files. A threshold shift is the vacuum step of a blank, which is the same stack with a layer of HfO₂, less this stack's. The learned potential is poor for open 4f shells, so it melted Lu in place of Tm, and only the DFT relaxation tells the two apart. There Tm is trivalent, with its 4f electrons held in the core, so their levels are left out of the gap.", "check_against_measurements": "This method missed its check: for six elements, differences between mean shifts were 0.32 V off, where 0.25 was allowed and predicting no change gives 0.44. That supports a large change's direction, and not its size. The other quantities are unchecked. No measured shift was compared for Tm.", "limits": "There is no silicon channel, gate metal or fixed charge, and the layer was put at the interface by hand. The potentials have no explicit long-range electrostatics. PET-MAD's energies favour large dipoles more than r²SCAN's do, so it probably exaggerates differences between layers. The slab's free faces can set its gap. The melt's height is fixed by an assumed volume for each oxide, which the added thickness mostly repeats.", "note": "This is one small glass. Its step scatters from glass to glass by 0.6 to 1.2 V, depending on the layer, so only the mean of many is a prediction. A state's shares are as our DFT code divides it among the atoms, and another division would give other shares.", "caution": "Some of these results are doubtful; see the notes after them.", "zero_of_the_shifts": "The blank only adds HfO₂ to HfO₂, which should shift nothing, yet its vacuum step lies 0.26 ± 0.05 V from that of the stack with no layer, for an unknown cause. So the zero of these shifts is unsure by about that much, and those from the blank were mostly more negative than the measured ones.", "threshold_shift_of_all_cells_V": {"mean": -0.441, "standard_error": 0.075, "cells": 128, "mean_from_the_stack_with_no_layer": -0.177}, "r2SCAN": {"vacuum_step_hafnia_less_silica_eV": -0.292, "slab_gap_eV": 4.015, "highest_filled_state_shares": {"O": 0.95, "Si": 0.0, "Hf": 0.05, "La": 0.0, "Tm": 0.0}, "lowest_empty_state_shares": {"O": 0.63, "Si": 0.16, "Hf": 0.03, "La": 0.16, "Tm": 0.02}, "threshold_shift_V": -1.3, "largest_force_left_eV_per_angstrom": 0.115, "dopants": {"La": {"effective_coordination_number": 5.56, "oxygen_bond_angstrom": 2.424, "share_of_its_oxygens_on_Si": 0.41, "share_of_its_oxygens_on_Hf": 0.59}, "Tm": {"effective_coordination_number": 5.41, "oxygen_bond_angstrom": 2.206, "share_of_its_oxygens_on_Si": 0.47, "share_of_its_oxygens_on_Hf": 0.68}}, "Si_O_Si_bridges": 42, "oxygens_on_one_Si": 12, "O_O_bonds": 0}, "structure_from_the_learned_potentials": {"cell_angstrom": [10.5, 10.5, 29.0], "elements": "O O O Si O Si O Si O O O Si Si O Si O Si O O Si O O O Si Si O O O Si Si O Si O Si O Si O Si O Si O O Si O Si O O O O Si O O O O O O O O O O Si O Si O Si O O O O O Si O O O O O Hf O Hf Hf Hf Hf O O O O Hf O O Hf O O Hf O O Hf O O Hf O O O Hf O O O O Hf O Hf Hf O O O Hf O Hf O Hf O Hf O O Hf O O O O O O O O O O Hf Hf O Hf O Hf O O Hf O La O O O La Tm Tm O Tm O O La O O O Tm La O O O", "tags": "00010110010111000001011011011100011010101001101101001010110000110101000111112111221121212222221222112111212122122211121211122221211211212212211211111111111111111111", "positions_angstrom": [[5.747, 2.725, 7.517], [1.735, 3.892, 5.549], [0.318, 4.396, 7.695], [6.428, 2.876, 8.963], [6.294, 5.914, 7.377], [4.962, 2.675, 11.466], [2.134, 3.998, 9.803], [0.259, 4.372, 6.068], [9.318, 0.576, 5.287], [8.533, 5.659, 12.016], [5.131, 6.697, 5.281], [7.75, 9.345, 12.768], [0.842, 4.762, 9.152], [0.901, 2.875, 11.822], [8.843, 1.992, 5.947], [10.344, 5.91, 5.664], [7.461, 5.685, 8.479], [9.013, 8.357, 5.927], [1.593, 8.544, 7.651], [6.183, 0.257, 10.496], [6.5, 4.325, 5.326], [5.598, 9.333, 9.821], [9.169, 9.492, 13.636], [5.953, 2.95, 5.928], [1.52, 7.938, 9.189], [5.897, 6.34, 12.22], [3.918, 0.04, 8.514], [10.108, 4.26, 10.128], [7.328, 6.547, 11.469], [4.28, 8.981, 8.87], [9.634, 3.344, 5.457], [9.035, 6.769, 6.129], [1.346, 0.962, 8.319], [2.128, 3.917, 11.454], [6.104, 3.012, 12.575], [6.416, 5.857, 5.748], [0.506, 8.414, 10.302], [2.049, 9.017, 6.168], [6.846, 1.356, 9.452], [10.226, 0.905, 8.35], [7.129, 6.464, 9.845], [4.352, 7.884, 7.62], [3.193, 3.701, 6.277], [1.275, 6.321, 9.109], [3.678, 4.235, 16.566], [0.735, 9.336, 5.311], [3.1, 8.262, 9.789], [5.381, 9.178, 16.522], [9.304, 1.963, 7.516], [7.661, 2.855, 13.207], [8.743, 6.346, 7.701], [9.842, 10.011, 7.623], [1.96, 5.441, 12.026], [4.4, 3.028, 5.364], [7.288, 10.453, 11.636], [3.531, 5.275, 6.758], [5.355, 3.399, 10.065], [3.548, 3.281, 11.967], [7.236, 1.981, 5.612], [2.794, 10.474, 6.276], [9.833, 9.723, 6.023], [7.792, 6.409, 5.173], [10.006, 2.799, 10.932], [4.82, 3.897, 15.457], [3.943, 6.858, 6.384], [9.946, 1.51, 9.896], [7.516, 4.09, 8.796], [7.989, 8.049, 11.771], [2.828, 7.73, 5.57], [3.059, 2.506, 7.399], [2.815, 0.906, 7.628], [4.938, 1.064, 11.204], [4.079, 7.918, 18.267], [0.222, 7.025, 14.648], [3.899, 10.276, 19.394], [7.799, 10.498, 16.708], [0.421, 5.577, 23.396], [5.82, 5.573, 19.524], [7.46, 6.701, 19.682], [0.532, 1.808, 19.681], [2.172, 8.241, 22.291], [7.42, 5.578, 23.396], [2.359, 5.375, 19.779], [10.387, 10.466, 19.172], [7.422, 6.83, 21.813], [5.625, 1.081, 18.212], [9.17, 8.241, 22.294], [7.382, 7.968, 18.047], [7.419, 4.106, 22.008], [5.668, 2.99, 22.298], [0.42, 9.356, 22.009], [9.169, 4.43, 23.823], [7.422, 0.325, 23.402], [7.418, 1.579, 21.821], [3.667, 2.924, 17.531], [0.421, 0.324, 23.403], [5.675, 9.678, 23.824], [2.17, 4.428, 23.826], [3.851, 1.77, 19.336], [2.259, 2.623, 20.284], [7.423, 9.359, 22.005], [5.762, 8.099, 20.191], [4.377, 7.391, 16.214], [2.392, 8.228, 16.034], [5.665, 1.622, 23.775], [2.006, 7.923, 20.183], [2.169, 6.87, 23.764], [0.661, 6.314, 19.799], [5.67, 6.873, 23.766], [3.919, 5.577, 23.394], [0.846, 6.008, 16.199], [3.917, 4.104, 22.006], [9.168, 9.676, 23.827], [9.172, 1.62, 23.775], [9.227, 3.873, 17.895], [7.434, 10.327, 19.4], [0.992, 8.961, 14.84], [2.168, 1.618, 23.777], [8.932, 9.376, 18.383], [5.668, 4.432, 23.82], [5.598, 9.465, 18.588], [5.533, 2.698, 20.205], [6.6, 9.035, 13.836], [2.168, 2.987, 22.301], [0.42, 6.829, 21.811], [3.921, 6.83, 21.811], [2.173, 9.675, 23.822], [9.907, 9.099, 16.511], [9.173, 6.871, 23.768], [9.75, 2.302, 16.52], [3.873, 5.67, 17.292], [0.42, 1.577, 21.819], [2.113, 4.318, 15.949], [3.972, 6.565, 14.392], [9.168, 2.99, 22.3], [4.055, 6.452, 19.676], [3.917, 1.578, 21.819], [5.673, 8.241, 22.292], [9.184, 8.037, 20.036], [3.923, 0.325, 23.402], [3.925, 9.357, 22.008], [9.104, 2.596, 19.999], [7.187, 1.81, 19.585], [0.42, 4.104, 22.009], [1.976, 9.244, 18.313], [6.25, 6.705, 15.719], [7.627, 4.052, 14.278], [1.973, 1.113, 18.26], [6.284, 1.976, 16.17], [7.344, 8.531, 15.757], [9.316, 0.615, 15.323], [7.727, 1.525, 14.154], [5.929, 5.314, 14.191], [9.677, 5.146, 16.473], [9.115, 5.445, 19.321], [3.548, 7.267, 12.337], [7.408, 2.998, 17.918], [0.586, 3.403, 18.398], [0.787, 6.987, 17.93], [1.373, 2.272, 16.593], [10.367, 7.06, 12.135], [8.754, 2.744, 11.978], [1.034, 0.472, 15.271], [1.799, 8.534, 13.092]]}, "structure_after_r2SCAN": {"cell_angstrom": [10.5, 10.5, 29.0], "elements": "O O O Si O Si O Si O O O Si Si O Si O Si O O Si O O O Si Si O O O Si Si O Si O Si O Si O Si O Si O O Si O Si O O O O Si O O O O O O O O O O Si O Si O Si O O O O O Si O O O O O Hf O Hf Hf Hf Hf O O O O Hf O O Hf O O Hf O O Hf O O Hf O O O Hf O O O O Hf O Hf Hf O O O Hf O Hf O Hf O Hf O O Hf O O O O O O O O O O Hf Hf O Hf O Hf O O Hf O La O O O La Tm Tm O Tm O O La O O O Tm La O O O", "tags": "00010110010111000001011011011100011010101001101101001010110000110101000111112111221121212222221222112111212122122211121211122221211211212212211211111111111111111111", "positions_angstrom": [[5.747, 2.725, 7.517], [1.735, 3.892, 5.549], [0.318, 4.396, 7.695], [6.449, 2.863, 8.944], [6.294, 5.914, 7.377], [5.001, 2.567, 11.415], [2.154, 3.85, 9.734], [0.259, 4.372, 6.068], [9.318, 0.576, 5.287], [8.279, 5.51, 12.122], [5.131, 6.697, 5.281], [7.993, 9.299, 12.545], [0.905, 4.715, 9.141], [0.933, 2.733, 11.769], [8.843, 1.992, 5.947], [10.344, 5.91, 5.664], [7.461, 5.685, 8.479], [9.013, 8.357, 5.927], [1.593, 8.544, 7.651], [6.29, 0.195, 10.393], [6.5, 4.325, 5.326], [5.647, 9.299, 9.729], [9.467, 9.471, 13.267], [5.953, 2.95, 5.928], [1.517, 7.916, 9.164], [5.807, 6.418, 12.087], [3.918, 0.04, 8.514], [10.168, 4.279, 10.17], [7.273, 6.534, 11.437], [4.282, 8.984, 8.854], [9.634, 3.344, 5.457], [9.035, 6.769, 6.129], [1.346, 0.962, 8.319], [2.162, 3.752, 11.388], [6.144, 3.002, 12.484], [6.416, 5.857, 5.748], [0.412, 8.336, 10.189], [2.049, 9.017, 6.168], [6.89, 1.339, 9.364], [10.226, 0.905, 8.35], [7.123, 6.458, 9.816], [4.352, 7.884, 7.62], [3.193, 3.701, 6.277], [1.402, 6.261, 9.127], [3.608, 4.067, 16.243], [0.735, 9.336, 5.311], [3.082, 8.288, 9.758], [5.291, 8.985, 16.191], [9.304, 1.963, 7.516], [7.677, 2.71, 13.154], [8.743, 6.346, 7.701], [9.842, 10.011, 7.623], [1.954, 5.262, 11.931], [4.4, 3.028, 5.364], [7.498, 10.366, 11.394], [3.531, 5.275, 6.758], [5.337, 3.328, 10.025], [3.559, 3.092, 11.909], [7.236, 1.981, 5.612], [2.794, 10.474, 6.276], [9.833, 9.723, 6.023], [7.792, 6.409, 5.173], [10.026, 2.76, 10.918], [4.755, 3.732, 15.144], [3.943, 6.858, 6.384], [9.931, 1.499, 9.874], [7.516, 4.09, 8.796], [8.12, 7.943, 11.609], [2.828, 7.73, 5.57], [3.059, 2.506, 7.399], [2.815, 0.906, 7.628], [5.07, 0.955, 11.196], [3.967, 7.743, 17.927], [0.096, 6.852, 14.265], [3.798, 10.074, 19.076], [7.698, 10.337, 16.506], [0.316, 5.352, 23.046], [5.699, 5.372, 19.185], [7.336, 6.465, 19.356], [0.429, 1.624, 19.342], [2.067, 8.017, 21.941], [7.315, 5.353, 23.046], [2.244, 5.178, 19.414], [10.293, 10.284, 18.792], [7.316, 6.605, 21.462], [5.512, 0.886, 17.895], [9.065, 8.016, 21.944], [7.257, 7.772, 17.766], [7.314, 3.881, 21.658], [5.562, 2.765, 21.948], [0.314, 9.132, 21.658], [9.064, 4.205, 23.473], [7.317, 0.101, 23.052], [7.313, 1.354, 21.47], [3.57, 2.734, 17.175], [0.315, 0.1, 23.052], [5.57, 9.454, 23.474], [2.065, 4.203, 23.476], [3.753, 1.562, 19.026], [2.156, 2.433, 19.94], [7.318, 9.134, 21.655], [5.639, 7.888, 19.851], [4.292, 7.201, 15.922], [2.215, 7.907, 15.679], [5.56, 1.397, 23.424], [1.908, 7.718, 19.826], [2.064, 6.645, 23.414], [0.55, 6.116, 19.448], [5.565, 6.648, 23.416], [3.814, 5.353, 23.044], [0.839, 5.917, 15.848], [3.812, 3.88, 21.656], [9.063, 9.452, 23.476], [9.067, 1.395, 23.424], [9.154, 3.709, 17.483], [7.318, 10.123, 19.119], [0.848, 8.808, 14.456], [2.063, 1.393, 23.427], [8.814, 9.174, 18.134], [5.563, 4.207, 23.47], [5.49, 9.276, 18.268], [5.442, 2.499, 19.858], [6.879, 9.008, 13.644], [2.063, 2.762, 21.951], [0.315, 6.604, 21.461], [3.816, 6.605, 21.461], [2.068, 9.451, 23.471], [9.687, 8.836, 16.158], [9.068, 6.646, 23.418], [9.716, 2.173, 16.133], [3.82, 5.478, 17.002], [0.315, 1.353, 21.469], [2.055, 4.186, 15.618], [3.94, 6.318, 14.134], [9.063, 2.765, 21.95], [3.931, 6.266, 19.336], [3.812, 1.354, 21.469], [5.568, 8.017, 21.942], [9.082, 7.827, 19.72], [3.817, 0.1, 23.052], [3.82, 9.133, 21.658], [9.006, 2.388, 19.675], [7.1, 1.617, 19.248], [0.315, 3.88, 21.659], [1.877, 9.058, 17.936], [6.179, 6.515, 15.473], [7.564, 3.752, 14.366], [1.898, 0.929, 17.945], [6.165, 1.79, 15.876], [7.33, 8.294, 15.578], [9.25, 0.405, 15.147], [7.69, 1.27, 13.886], [5.944, 5.128, 13.944], [9.689, 5.014, 16.127], [9.004, 5.255, 18.943], [3.51, 7.119, 12.128], [7.343, 2.797, 17.573], [0.481, 3.209, 18.061], [0.678, 6.822, 17.6], [1.35, 2.113, 16.281], [10.35, 6.753, 11.917], [8.784, 2.734, 11.945], [0.998, 0.231, 15.109], [1.758, 8.366, 12.783]]}, "notes_on_the_results": {"known_limit": "Where our DFT code holds a lanthanide's 4f shell in the core, it uses pslibrary's PAW files with an added f projector. That projector was set by agreement with VASP, so a repeat in VASP isn't wholly independent. "}, "run_times": ["melt and quench of 2 cells with the learned potential PET-MAD, 64 runs (164 atoms): 2,121 to 5,505 s each on 4 vCPUs (AMD EPYC, Intel Xeon).", "r²SCAN relaxation in our DFT code, 128 runs (164 atoms): 119 to 1,366 s each on 16 vCPUs (AMD EPYC, Intel Xeon).", "HSE06 single point in our DFT code, 4 runs (164 atoms): 464 to 1,400 s each on 16 vCPUs (AMD EPYC, Intel Xeon)."]}